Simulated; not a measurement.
{"formula": "CsDyZnTe3", "space_group": "Cmcm", "property": "lattice thermal conductivity", "of": {"temperature_K": 600}, "method": {"name": "the phonons' Boltzmann equation with three-phonon, four-phonon and isotope scattering, and wave-like tunnelling between branches, on forces from r²SCAN+rVV10", "program": "Our DFT code, phono3py 4.13 and FourPhonon 1.3, with our own scripts for the force constants", "known_error": "In our tests near 300 K, some in PBEsol, crystals that were too anharmonic for this method or had imaginary modes came out at 0.3 to 4 times the measured value."}, "notes": ["An element's sites are numbered in the order in which the structure lists them.", "Wavevectors q are in the reciprocal axes of the conventional cell. After ≡ comes the shortest equivalent one.", "Our tests of these vibrations against measurement had no crystal with a partly filled 4f shell in the core.", "The values leave out spin–orbit coupling.", "The remaining notes are on the crystal's structure and ground state.", "Dy is calculated as trivalent, with its 4f electrons held in the core, so their moment and levels are left out. Its PAW file is pslibrary's, regenerated with an added f projector that was set by agreement with VASP.", "The gap in r²SCAN+rVV10 is typically 20 to 30% too narrow, by our tests.", "With spin–orbit coupling a gap in r²SCAN+rVV10 is usually too narrow, so it needn't be nearer the real one than the gap without.", "The ground state's values with spin–orbit coupling are our DFT code's without it, plus the changes that VASP finds in r²SCAN, since our DFT code can't add it with our PAW files that hold 4f electrons in the core."], "caution": "Some of these results are doubtful; see the notes after them.", "values": {"conductivity_W_per_m_K": null}, "structure": {"cell": {"a": 4.376, "b": 16.74, "c": 11.604}, "sites": [["Cs", "4c", 0, 0.2556, 0.25], ["Dy", "4a", 0, 0, 0], ["Zn", "4c", 0, 0.5402, 0.25], ["Te", "4c", 0, 0.9419, 0.25], ["Te", "8f", 0, 0.377, 0.557]], "relaxed_in": "r²SCAN+rVV10", "starting_structure": "a measured one from the Crystallography Open Database"}, "ground_state": {"method": "r²SCAN+rVV10", "program": "our DFT code", "energy_above_hull_meV_per_atom": 0, "magnetic_order_without_4f_moments": "none"}, "notes_on_the_results": {"notes": ["The conductivity isn't settled, since in displacements as large as thermal motion's at 600 K the cubic forces are 31.1% of the harmonic ones, and we trust force constants of the lattice at rest only up to 30%. Its phonons' widths are on average 5.2% of their frequencies. The fitted force constants give no imaginary phonon.", "The solution itself came to 0.58 W/(m K), as a mean over directions. That and the figures below may be far off, and count as no values. In our tests, crystals that were too anharmonic mostly came out at 0.4 to 0.9 times their measured conductivities, but CuI at 4 times. The force constants were fitted to the forces in 118 randomly displaced supercells, with Born charges found by perturbation theory in our DFT code with r²SCAN.", "By direction, the solution came to 0.89 W/(m K) along a, 0.26 along b and 0.58 along c.", "The heat capacity is 1.16 MJ/(m³ K). In displacements as large as classical thermal motion's, the cubic forces are 31% of the harmonic ones. The strongest bonds set that figure, which says little of a loosely held atom. Over all the modes, most of which carry little heat, the phonons' widths are on average 5.2% of their frequencies. Four-phonon collisions make 20% of the scattering of those that carry the heat.", "Half of the heat is carried by phonons below 32 cm⁻¹, and nine tenths below 82, in a spectrum that reaches 197. Half is carried by free paths of over 6.9 nm, in modes that hold 2.4% of the heat capacity. Half is carried by phonons that are faster than 1.3 km/s, and half by those that live longer than 5.4 ps. These medians follow whichever modes still carry the heat, so more scattering can raise them. Those figures are of the mean over directions. In the worst one, half of the heat is carried by modes that hold 0.55% of the heat capacity, and the carriers' velocities have a median component that way of 0.73 km/s, and their lifetimes a median of 6.8 ps. In the best, those are 1.6%, 1.2 km/s and 5.5 ps.", "By frequency, in steps of 20 cm⁻¹ from zero, the shares of the heat are 26, 38, 16, 9, 4 and 2%, with 4% above 120. By branch, counted from the lowest at each wavevector, the first 6 carry 16, 19, 21, 8, 8 and 2%, and the other 30 together 26%.", "These are the 8 modes with the largest shares of the heat on this mesh of 750 wavevectors, each with its number of equivalent wavevectors, its frequency, speed and lifetime, and their joint share: branch 3 at q = (1/15, 0, 0), ×2, 16 cm⁻¹, 3.0 km/s, 36 ps, 3.5%; branch 3 at q = (1/15, 1/5, 0), ×4, 18 cm⁻¹, 2.8 km/s, 11 ps, 1.5%; branch 2 at q = (1/15, 1/5, 1/5), ×8, 17 cm⁻¹, 1.8 km/s, 14 ps, 1.5%; branch 2 at q = (1/15, 0, 1/5), ×4, 16 cm⁻¹, 1.9 km/s, 21 ps, 1.4%; branch 4 at q = (2/15, 1/5, 1/5), ×8, 35 cm⁻¹, 2.5 km/s, 7.8 ps, 1.3%; branch 3 at q = (0, 0, 1/5), ×2, 19 cm⁻¹, 2.7 km/s, 14 ps, 1.3%; branch 2 at q = (1/15, 0, 0), ×2, 9 cm⁻¹, 1.7 km/s, 40 ps, 1.3%; branch 3 at q = (1/15, 1/5, 1/5), ×8, 24 cm⁻¹, 2.4 km/s, 6.8 ps, 1.2%. The modes nearest Γ also stand for the longer waves that the mesh misses, so their shares, and those of the lowest frequencies, depend on the mesh. The four-phonon rates are sampled at random, so the lifetime and share of a mode that is scattered mostly that way can be far off.", "It would be 23% higher without four-phonon scattering, the same with one isotope of each element, and 1% lower by relaxation times, which treat every collision as resisting the flow. Tunnelling between modes gives 18% of it, or 0.11 W/(m K), which is left out of the shares of the heat above. Our own correction for the longest sound waves, which phono3py's mesh samples poorly, gives 7% of the conductivity. In grains of 100 nm, whose walls scatter every phonon, it is 0.52 W/(m K), or 90% as much. That includes 0.11 W/(m K) of tunnelling, which was calculated again with the walls' scattering added to the modes' widths. Of the heat in those grains, tunnelling aside, half is carried below 35 cm⁻¹ and nine tenths below 85, and the lowest three branches carry 52%. With tunnelling, the conductivity within such a grain is 0.78 W/(m K) along a, 0.23 along b and 0.53 along c. Tunnelling isn't calculated again for the mean values without four-phonon scattering and with one isotope of each element, but is held at 0.11 W/(m K).", "By the fitted force constants, the lowest optical mode at Γ is 28 cm⁻¹, with 39% of its kinetic energy on Te (28% on Te2 and 12% on Te1), 30% on Dy and 30% on Cs; and the lowest mode of the waves that double the cell, at the zone-boundary point q = (1, 0, 0) ≡ (0, 1, 0), is 16 cm⁻¹, moving the atoms mostly along c, with 55% of its kinetic energy on Te (30% on Te2 and 25% on Te1) and 32% on Dy. Under 40 cm⁻¹ the fit can be off by tens of cm⁻¹, and can hide a weak instability. A mode can be low because its atoms are heavy, so these shares needn't show which atom is held most loosely.", "At 600 K its phonons are strongly damped. Heat then also shifts their frequencies, which is left out, and can change the value by a third or more. The 4f levels of Dy, which scatter phonons and hold heat in a real crystal, are left out.", "A separate calculation of its harmonic spectrum, by frozen waves, found no imaginary mode at its own wavevectors.", "The remaining notes are on the crystal's structure and ground state.", "The ground state's band edges weren't searched for again with spin–orbit coupling, so its gap with that may be too wide."]}, "run_times": {"this_property": ["Drawing of randomly displaced supercells: 2 s on 4 vCPUs (AMD EPYC).", "Our DFT code, r²SCAN+rVV10 single point, 122 runs: from 10 s (36 atoms, 8 k-points) to 74 s (60 atoms, 12 k-points) on 16 vCPUs, summing to 44 min.", "Our DFT code, r²SCAN DFPT permittivity and Born charges with their ground state (12 atoms, 48 k-points, 768-point k-mesh for the field's response in a reduced basis): 4.0 min on 16 vCPUs (AMD EPYC).", "phono3py and FourPhonon, phonon Boltzmann transport with three-phonon scattering and randomly sampled four-phonon processes, after a fit of force constants to given forces (12 atoms, 750 three-phonon q-points): 4.5 min on 16 vCPUs (Intel Xeon).", "Together these used 14 vCPU-hours."]}}